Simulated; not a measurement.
{"material": "ZrO2 with Al on 6.25% of the cation sites and H on 3.12% of the anion sites, stress-free", "series": ["ZrO2 with 2 Al on cation sites and 2 X on anion sites, in a cell of 32 formula units, stress-free: the element X changes", "Fluorite oxides with 2 Al on cation sites and 2 H on anion sites, in a cell of 32 formula units, stress-free: the host changes", "ZrO2 with n Al on cation sites and n H on anion sites, in a cell of 32 formula units, stress-free: the number n changes", "ZrO2 with 2 X on cation sites and 2 H on anion sites, in a cell of 32 formula units, stress-free: the element X changes"], "method": "Plane-wave PAW DFT in our DFT code, with static nuclei, in a neutral periodic cell of 32 formula units, Zr30Al2O62H2. Structures were searched with the learned potential PET-MAD, which also proposed the steps, and relaxed on r²SCAN+rVV10's forces at the k-point (¼, ¼, ¼). Values in r²SCAN, PBEsol and LDA are each relaxed again in that functional, on its own lattice, and HSE06's are single points on the r²SCAN+rVV10 structures. Energies, gaps and charges are taken on four k-points that include Γ, after a search for lower electronic states, which also tries spin in the main method, and in the others if the gap is narrow. A gap is between the last filled and the first empty level there, a defect's included. The smooth cutoff is centred at 570 eV, or 510 eV in HSE06. The cell's edges are free and its angles held, but for the monoclinic phase's own. The polar phase's long axis is a, its polar and spacer layers alternate along b, and its polar axis is c. Space groups are those of the pure oxides. Each phase was tested for a plateau by relaxing its atoms further, towards 0.001 eV/Å, and then its cell if they moved, and any fall of over 0.5 meV per formula unit was kept. The cations are in one fixed quasi-random arrangement. Coordinations are Hoppe's effective ones, with their weighted bond lengths. PET-MAD tried each compensating vacancy or guest anion on each site in turn, separately in each stress-free phase. The search for the tetragonal phase leans against forms in which Hf and Zr lose their eighth bond, and of two searches for a sevenfold phase, one that keeps it whole is preferred to one that half collapses. Two cells' levels are lined up by the mean electrostatic potential at their O atoms. There is no vibrational, surface or interface energy.", "known_errors": ["The checks against measurements give mean differences, for r²SCAN+rVV10 unless another method is named. Our marks were set beforehand. A value's is in brackets, and changes between compositions or stresses have to be within 50% of their size, with 80% going the right way.", "The polar phase's lattice constants, against measured ones of HfO2 with Ce, Y or Zr and of ZrO2: 0.6% off on 16 values (mark 1%). This met our marks.", "The HSE06 gap, against a film of Hf0.5Zr0.5O2: 6% too high on 1 value (mark 10%). This met our marks.", "The tetragonal phase's energy over the monoclinic's at 0 K, against the heats of that change in hot HfO2 and ZrO2: 28% too high on 2 values (mark 30%); the change is 98% off. This missed our marks.", "Whether the dopants with which one lab found a high remanent polarisation (Y, La, Sr, Ba, Nd, Sm and Er) favour polar over monoclinic HfO2, at 6.25%, more than those with a low one (Al, Ga, In, Mg, Co and Ni): 42 of 42 pairs go the right way. This met our marks. The order within either group wasn't tested.", "Which way HfO2's phases move with more Y, Sr, Ba, Mg or Ce, against experiment: 5 of 6 go the right way. This met our marks. The wrong one is Mg's.", "Other dopants weren't checked, nor the effects of vacancies or strain.", "VASP's r²SCAN+rVV10 differs by 6% on 23 energies (of 36 meV per formula unit on average).", "In undoped crystals, on 33 energies (of 47 meV per formula unit on average), the differences from the RPA are 6% for r²SCAN+rVV10, 33% for r²SCAN, 13% for PBEsol, 35% for LDA and 50% for HSE06.", "A doped cell's stress-free phases are searched twice, the second time harder. So a lower form may remain.", "Another quasi-random arrangement of the dopants changed 84 energies between phases by 24% on average, and 28 meV per formula unit at most."], "energy_over_the_polar_phase_meV_per_formula_unit": {"monoclinic (P2₁/c)": {"r²SCAN+rVV10": -20.6, "r²SCAN": -37.1, "PBEsol": -39.8, "LDA": -28.0, "HSE06": -52.8, "methods_agree_on_the_sign": "yes"}, "antipolar orthorhombic (Pbca)": {"r²SCAN+rVV10": 5.8, "r²SCAN": 11.7, "PBEsol": 5.7, "LDA": 2.0, "HSE06": 15.2, "methods_agree_on_the_sign": "too close to tell"}, "tetragonal (P4₂/nmc)": {"r²SCAN+rVV10": -1.1, "r²SCAN": 0.3, "PBEsol": 0.5, "LDA": -13.2, "HSE06": 0.9, "methods_agree_on_the_sign": "too close to tell"}}, "lowest_of_these": {"r²SCAN+rVV10": "monoclinic", "r²SCAN": "monoclinic", "PBEsol": "monoclinic", "LDA": "monoclinic", "HSE06": "monoclinic"}, "r²SCAN+rVV10_over_the_polar_phase_in_two_other_quasi_random_arrangements_searched_once_meV_per_formula_unit": [{"monoclinic": -24.6, "antipolar": -7.5, "tetragonal": 7.6}, {"monoclinic": -24.8, "antipolar": -0.2, "tetragonal": -8.3}], "changes": {"from": "ZrO2, stress-free", "the monoclinic (P2₁/c) phase's energy over the polar phase's, in meV per formula unit": {"r²SCAN+rVV10": 13.6, "r²SCAN": 13.3, "PBEsol": 12.9, "LDA": 11.5, "HSE06": 9.9, "methods_agree_on_the_sign": "yes"}, "the antipolar orthorhombic (Pbca) phase's energy over the polar phase's, in meV per formula unit": {"r²SCAN+rVV10": 19.6, "r²SCAN": 21.7, "PBEsol": 16.9, "LDA": 15.2, "HSE06": 22.6, "methods_agree_on_the_sign": "yes"}, "the tetragonal (P4₂/nmc) phase's energy over the polar phase's, in meV per formula unit": {"r²SCAN+rVV10": -27.9, "r²SCAN": -30.1, "PBEsol": -25.5, "LDA": -23.3, "HSE06": -30.8, "methods_agree_on_the_sign": "yes"}, "the polar phase's gap, in eV": {"r²SCAN+rVV10": -0.23, "r²SCAN": -0.22, "PBEsol": -0.2, "LDA": -0.21, "HSE06": -0.25, "methods_agree_on_the_sign": "yes"}, "the polar phase's last filled and first empty levels, in eV": {"HSE06": [0.03, -0.21]}}, "phases": {"polar orthorhombic (Pca2₁)": {"search": "PET-MAD relaxed 171 starts, of which 171 kept this phase, and r²SCAN+rVV10 refined 18.", "r²SCAN+rVV10": {"a_b_c_A": [5.268, 5.033, 5.044], "volume_per_cation_site_A3": 33.43, "by_element": {"Al": {"coordination": 5.7, "bond_A": 1.942, "bader_charge_e": 2.6}, "Zr": {"coordination": 6.6, "bond_A": 2.134, "bader_charge_e": 2.68}, "O": {"coordination": 3.3, "bond_A": 2.121, "bader_charge_e": -1.36}, "H": {"coordination": 2.9, "bond_A": 2.049, "bader_charge_e": -0.6}}, "mean_anion_shifts_from_fluorite_A": {"tetragonal_along_a": 0.38, "polar_along_c": 0.257, "antipolar_along_c": 0.283}, "rms_shift_from_the_pure_phase_A": 0.13}, "r²SCAN": {"a_b_c_A": [5.285, 5.044, 5.059]}, "PBEsol": {"a_b_c_A": [5.253, 5.024, 5.033]}, "LDA": {"a_b_c_A": [5.207, 4.99, 4.993]}, "gap_eV": {"r²SCAN+rVV10": 4.17, "r²SCAN": 4.18, "PBEsol": 3.67, "LDA": 3.69, "HSE06": 5.27}, "lowest_sites_found": [{"what": "H", "bonded_sites": ["Al", "Zr", "Zr", "Zr"], "nearest_dopant_A": 2.2}, {"what": "H", "bonded_sites": ["Al", "Zr", "Zr", "Zr"], "nearest_dopant_A": 2.2}]}, "monoclinic (P2₁/c)": {"search": "PET-MAD relaxed 171 starts, of which 171 kept this phase, and r²SCAN+rVV10 refined 18.", "r²SCAN+rVV10": {"a_b_c_A": [5.29, 5.137, 5.181], "angles_deg": [90.0, 90.0, 99.6], "volume_per_cation_site_A3": 34.71, "by_element": {"Al": {"coordination": 5.3, "bond_A": 1.935, "bader_charge_e": 2.59}, "Zr": {"coordination": 6.7, "bond_A": 2.134, "bader_charge_e": 2.67}, "O": {"coordination": 3.4, "bond_A": 2.123, "bader_charge_e": -1.36}, "H": {"coordination": 2.2, "bond_A": 2.063, "bader_charge_e": -0.59}}}, "r²SCAN": {"a_b_c_A": [5.318, 5.157, 5.18], "angles_deg": [90.0, 90.0, 99.7]}, "PBEsol": {"a_b_c_A": [5.283, 5.13, 5.17], "angles_deg": [90.0, 90.0, 99.9]}, "LDA": {"a_b_c_A": [5.23, 5.088, 5.14], "angles_deg": [90.0, 90.0, 99.8]}, "gap_eV": {"r²SCAN+rVV10": 3.95, "r²SCAN": 3.99, "PBEsol": 3.39, "LDA": 3.33, "HSE06": 4.91}, "last_filled_and_first_empty_levels'_shifts_from_the_polar_phase_eV": {"HSE06": [0.32, -0.04]}, "lowest_sites_found": [{"what": "H", "bonded_sites": ["Al", "Zr", "Zr"], "nearest_dopant_A": 2.1}, {"what": "H", "bonded_sites": ["Al", "Zr", "Zr"], "nearest_dopant_A": 2.0}]}, "antipolar orthorhombic (Pbca)": {"search": "PET-MAD relaxed 171 starts, of which 171 kept this phase, and r²SCAN+rVV10 refined 18.", "r²SCAN+rVV10": {"a_b_c_A": [5.225, 5.014, 5.046], "volume_per_cation_site_A3": 33.05, "by_element": {"Al": {"coordination": 5.8, "bond_A": 1.971, "bader_charge_e": 2.6}, "Zr": {"coordination": 6.8, "bond_A": 2.141, "bader_charge_e": 2.68}, "H": {"coordination": 3.0, "bond_A": 2.095, "bader_charge_e": -0.62}, "O": {"coordination": 3.4, "bond_A": 2.128, "bader_charge_e": -1.36}}}, "r²SCAN": {"a_b_c_A": [5.235, 5.026, 5.06]}, "PBEsol": {"a_b_c_A": [5.215, 5.004, 5.035]}, "LDA": {"a_b_c_A": [5.177, 4.968, 4.994]}, "gap_eV": {"r²SCAN+rVV10": 4.17, "r²SCAN": 4.17, "PBEsol": 3.65, "LDA": 3.65, "HSE06": 5.26}, "last_filled_and_first_empty_levels'_shifts_from_the_polar_phase_eV": {"HSE06": [0.0, -0.01]}, "lowest_sites_found": [{"what": "H", "bonded_sites": ["Al", "Zr", "Zr", "Zr"], "nearest_dopant_A": 2.2}, {"what": "H", "bonded_sites": ["Al", "Zr", "Zr", "Zr"], "nearest_dopant_A": 2.2}]}, "tetragonal (P4₂/nmc)": {"search": "PET-MAD relaxed 171 starts, of which 171 kept this phase, and r²SCAN+rVV10 refined 18.", "r²SCAN+rVV10": {"a_b_c_A": [5.201, 5.06, 5.06], "volume_per_cation_site_A3": 33.3, "by_element": {"Al": {"coordination": 4.0, "bond_A": 1.818, "bader_charge_e": 2.59}, "Zr": {"coordination": 6.5, "bond_A": 2.14, "bader_charge_e": 2.69}, "O": {"coordination": 3.1, "bond_A": 2.113, "bader_charge_e": -1.36}, "H": {"coordination": 3.0, "bond_A": 2.137, "bader_charge_e": -0.61}}, "rms_shift_from_the_pure_phase_A": 0.18, "share_of_Hf_and_Zr_with_eight_bonds_of_those_that_vacancies_allow": 0.87}, "r²SCAN": {"a_b_c_A": [5.231, 5.073, 5.074]}, "PBEsol": {"a_b_c_A": [5.179, 5.05, 5.049]}, "LDA": {"a_b_c_A": [5.105, 5.01, 5.012]}, "gap_eV": {"r²SCAN+rVV10": 4.54, "r²SCAN": 4.55, "PBEsol": 3.94, "LDA": 3.86, "HSE06": 5.55}, "last_filled_and_first_empty_levels'_shifts_from_the_polar_phase_eV": {"HSE06": [0.01, 0.28]}, "lowest_sites_found": [{"what": "H", "bonded_sites": ["Al", "Zr", "Zr", "Zr"], "nearest_dopant_A": 2.4}, {"what": "H", "bonded_sites": ["Al", "Zr", "Zr", "Zr"], "nearest_dopant_A": 2.4}]}, "non-polar orthorhombic (Pbcn)": {"search": "PET-MAD relaxed 371 starts, of which 39 kept this phase, and r²SCAN+rVV10 refined 7.", "not_found": "In r²SCAN+rVV10 it relaxed to a structure nearer to the polar phase. It ended 0.15 Å rms from the pure polar phase, with 0 atoms over 0.7 Å from its sites, and 15% of the way to the tetragonal phase. That end lies at +9.6 meV per formula unit from the polar phase."}}, "r²SCAN+rVV10_structure_of_the_polar_phase": {"cell_A": [[10.536, 0.0, 0.0], [0.0, 10.066, 0.0], [0.0, 0.0, 10.088]], "fractional_positions": {"Al": "0.0321 0.9939 0.0100; 0.2182 0.4956 0.2662", "Zr": "0.0162 0.0085 0.4996; 0.9856 0.2320 0.2385; 0.9845 0.2418 0.7530; 0.0226 0.5050 0.0049; 0.0124 0.5038 0.4988; 0.9893 0.7430 0.2545; 0.9848 0.7461 0.7536; 0.2359 0.0057 0.2469; 0.2278 0.0061 0.7566; 0.2661 0.2543 0.0147; 0.2633 0.2406 0.4996; 0.2321 0.5098 0.7460; 0.2648 0.7414 0.0024; 0.2633 0.7337 0.4900; 0.5108 0.0128 0.9994; 0.5131 0.0101 0.4977; 0.4851 0.2494 0.2524; 0.4800 0.2441 0.7489; 0.5217 0.5120 0.9951; 0.5138 0.5076 0.4958; 0.4903 0.7428 0.2498; 0.4804 0.7430 0.7461; 0.7356 0.0092 0.2436; 0.7298 0.0077 0.7471; 0.7623 0.2430 0.9981; 0.7661 0.2412 0.4972; 0.7385 0.5093 0.2479; 0.7362 0.5131 0.7475; 0.7728 0.7512 0.9990; 0.7643 0.7423 0.4990", "O": "0.1363 0.1344 0.1190; 0.1163 0.1404 0.3714; 0.1337 0.1446 0.6267; 0.0776 0.1136 0.8746; 0.0727 0.4003 0.1808; 0.1845 0.4077 0.4267; 0.0665 0.4084 0.6767; 0.1769 0.3982 0.9160; 0.1656 0.6168 0.1284; 0.1144 0.6335 0.3710; 0.1328 0.6438 0.6231; 0.1154 0.6435 0.8787; 0.0702 0.9009 0.1679; 0.1796 0.9022 0.4208; 0.0674 0.9061 0.6716; 0.1816 0.9064 0.9348; 0.3861 0.1139 0.1304; 0.3647 0.1036 0.3762; 0.3828 0.1040 0.6282; 0.3537 0.1149 0.8806; 0.3173 0.3614 0.1838; 0.4359 0.3349 0.4354; 0.3159 0.3426 0.6776; 0.4353 0.3433 0.9332; 0.3589 0.5981 0.3510; 0.3813 0.6048 0.6182; 0.3661 0.6032 0.8792; 0.3219 0.8373 0.1789; 0.4336 0.8343 0.4317; 0.3127 0.8386 0.6793; 0.4328 0.8449 0.9255; 0.6341 0.1485 0.1248; 0.6162 0.1442 0.3730; 0.6320 0.1448 0.6232; 0.6114 0.1463 0.8741; 0.5664 0.4172 0.1793; 0.6827 0.4081 0.4268; 0.5655 0.4128 0.6809; 0.6853 0.4149 0.9298; 0.6402 0.6466 0.1236; 0.6166 0.6422 0.3739; 0.6316 0.6449 0.6223; 0.6174 0.6509 0.8727; 0.5655 0.9133 0.1784; 0.6820 0.9100 0.4276; 0.5661 0.9106 0.6794; 0.6850 0.9194 0.9330; 0.8909 0.0972 0.1002; 0.8669 0.1026 0.3690; 0.8825 0.1024 0.6296; 0.8173 0.3367 0.1787; 0.9338 0.3353 0.4259; 0.8158 0.3425 0.6767; 0.9312 0.3387 0.9310; 0.8956 0.6088 0.1273; 0.8643 0.6045 0.3770; 0.8841 0.6078 0.6267; 0.8673 0.6113 0.8782; 0.8166 0.8375 0.1849; 0.9335 0.8393 0.4302; 0.8136 0.8394 0.6814; 0.9341 0.8610 0.9281", "H": "0.4096 0.6319 0.1088; 0.8407 0.1336 0.8569"}}, "run_times": ["one phase's search with PET-MAD, and its r²SCAN+rVV10 relaxations in our DFT code, 20 runs (96 atoms): 707 to 4,278 s each on 8 vCPUs (AMD EPYC, AMD EPYC 9755, Intel Xeon, Intel Xeon 6975P-C).", "tighter r²SCAN+rVV10 relaxations of the phases in our DFT code, 12 runs (96 atoms): 46 to 84 s each on 8 vCPUs (AMD EPYC 9755).", "r²SCAN+rVV10 single points in our DFT code, with a search for lower electronic states and Bader charges (96 atoms): 1,607 s on 8 vCPUs (AMD EPYC 9755).", "the phases, bands and saddle relaxed again in r²SCAN, in our DFT code, with steps from PET-MAD (96 atoms): 2,177 s on 8 vCPUs (AMD EPYC 9755).", "tighter r²SCAN relaxations of the phases in our DFT code (96 atoms): 261 s on 8 vCPUs (AMD EPYC 9755).", "r²SCAN single points in our DFT code, with a search for lower electronic states (96 atoms): 797 s on 8 vCPUs (AMD EPYC 9755).", "the phases, bands and saddle relaxed again in PBEsol, in our DFT code, with steps from PET-MAD (96 atoms): 1,033 s on 8 vCPUs (AMD EPYC 9755).", "tighter PBEsol relaxations of the phases in our DFT code (96 atoms): 223 s on 8 vCPUs (AMD EPYC 9755).", "PBEsol single points in our DFT code, with a search for lower electronic states (96 atoms): 144 s on 8 vCPUs (AMD EPYC 9755).", "the phases, bands and saddle relaxed again in LDA, in our DFT code, with steps from PET-MAD (96 atoms): 1,170 s on 8 vCPUs (AMD EPYC 9755).", "tighter LDA relaxations of the phases in our DFT code (96 atoms): 144 s on 8 vCPUs (AMD EPYC 9755).", "LDA single points in our DFT code, with a search for lower electronic states (96 atoms): 165 s on 8 vCPUs (AMD EPYC 9755).", "HSE06 single points in our DFT code, with a search for lower electronic states, 2 runs (96 atoms): 12 to 55 s each on one H100.", "r²SCAN+rVV10 single points in our DFT code, with a search for lower electronic states, 2 runs (96 atoms): 202 to 215 s each on 8 vCPUs (AMD EPYC 9755, Intel Xeon 6975P-C)."]}